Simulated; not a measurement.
{"formula": "CaAu2S2", "space_group": "I4_1/amd", "property": "band gap under pressure", "method": {"name": "r²SCAN, from cells of slightly less and more volume with the shape and atoms relaxed, at 0 K", "program": "dft", "known_error": "In our tests of r²SCAN on nine mostly stiff crystals without moments, the gap's dE/d ln V was on average 1.0 eV from the measured one and its dE/dP 7 meV per GPa, though a soft crystal's error per GPa can be many times that."}, "notes": ["The slopes leave out spin–orbit coupling, which can change them.", "The remaining notes are on the crystal's structure and ground state.", "The gap in r²SCAN is typically 20 to 30% too narrow, by our tests.", "With spin–orbit coupling a gap in r²SCAN is usually too narrow, so it needn't be nearer the real one than the gap without."], "caution": "Some of these results are doubtful; see the notes after them.", "structure": {"origin_choice": 2, "cell": {"a": 6.012, "c": 12.358}, "sites": [["Ca", "4a", 0, 0.75, 0.125], ["Au", "8d", 0, 0, 0.5], ["S", "8e", 0, 0.25, 0.1069]], "relaxed_in": "r²SCAN", "starting_structure": "a guess, made by putting other elements into another crystal's structure, and relaxing or resizing it with learned potentials"}, "values": {"gap_slope_with_pressure_meV_per_GPa": null, "gap_slope_with_log_volume_eV": null, "least_direct_gap_slope_with_log_volume_eV": 4.99, "hydrostatic_bulk_modulus_GPa": 42.7}, "ground_state": {"method": "r²SCAN", "program": "dft", "energy_above_hull_meV_per_atom": 82, "band_gap_eV": 1.72, "band_gap_with_spin_orbit_eV": 1.42, "magnetic_order": "none"}, "notes_on_the_results": {"notes": ["With 2% less and more volume (steps of 0.02 in ln V), and the shape and atoms relaxed, the pressure changes by +0.90 and −0.81 GPa, which is a bulk modulus of 42.7 GPa. Each 1% of volume changes a by 0.51% and c by −0.02%.", "The r²SCAN gap changes by −98 meV when squeezed and by +74 meV when stretched. Those make no single slope, as the bottom of the conduction bands moves to another k-point when squeezed. The squeezed side alone gives a dE/d ln V of 4.90 eV and the stretched side 3.68, and neither counts as a result.", "The least direct gap changes by −100 meV when squeezed and by +99 meV when stretched, so its dE/d ln V is 4.99 eV and its dE/dP is −116.9 meV per GPa."]}, "run_times": {"this_property": ["r²SCAN relaxation in a fixed cell, 5 runs (10 atoms, 200 k-points): from 4 s (1 step) to 9 s (2 steps) on 16 vCPUs, summing to 34 s.", "r²SCAN single point with band energies, 3 runs (10 atoms, bands at 31 k-points): from 7 s (36 k-points) to 12 s (75 k-points) on 4 vCPUs, summing to 31 s.", "Together these used 11 vCPU-minutes."]}}